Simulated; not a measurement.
{"formula": "MoF3", "space_group": "Pm-3m", "property": "electronic permittivity and Born charges", "method": {"name": "HSE06 perturbation theory, with the ions held, on the structure from r²SCAN+U (U = 2.7 eV on Mo), in its magnetic order", "program": "dft", "known_error": "In our tests of HSE06 on 15 magnetic insulators, beside four in which it gave no value or didn't finish, the electronic permittivity was typically 6% from the measured one, and no crystal's mean error was much over 10%, except in two compounds of Eu, whose values were 20 and 51% too high, but no tested crystal had a moment on a 4d or 5d metal."}, "notes": ["The indices and the reflectance, at normal incidence, hold well below the gap and above the vibrations, and the polarisability is by Clausius and Mossotti's relation.", "Tensors have x along a and y in the plane of a and b, and a Born tensor is that of the atom at its site's listed position, with a row for each direction of the field.", "The structure's stability wasn't tested in HSE06.", "The remaining notes are on the crystal's structure and ground state.", "A real form can lie above another if it is made at high pressure or temperature. DFT can also misrank two forms, as r²SCAN puts rutile above anatase, and hcp Co above bcc.", "The gap in r²SCAN+U may be too narrow, but a U on Mo or W can also open a gap in a crystal that is really a metal.", "r²SCAN+U can choose the wrong magnetic order, or give one to a crystal that really has none."], "structure": {"cell": {"a": 4.11}, "sites": [["Mo", "1a", 0, 0, 0], ["F", "3d", 0.5, 0, 0]], "relaxed_in": "r²SCAN+U (U = 2.7 eV on Mo)", "starting_structure": "a calculated one from the Materials Project"}, "values": {"electronic_permittivity": 2.43, "refractive_index": 1.56, "principal_refractive_indices": [1.56, 1.56, 1.56], "birefringence": 0.0, "reflectance_below_the_gap": 0.048, "electronic_polarisability_Å3_per_formula_unit": 5.36, "electronic_permittivity_tensor": [[2.43, 0, 0], [0, 2.43, 0], [0, 0, 2.43]], "born_charges_e": [{"site": "Mo", "mean": 3.8}, {"site": "F", "mean": -1.27, "tensor": [[-2.88, 0, 0], [0, -0.46, 0], [0, 0, -0.46]]}]}, "ground_state": {"method": "r²SCAN+U", "program": "dft", "energy_above_hull_meV_per_atom": 28, "magnetic_order": "antiferromagnetic"}, "notes_on_the_results": {"notes": ["The remaining notes are on the crystal's structure and ground state.", "The crystal lies 28 meV per atom above another structure of this formula, a measured one (COD 4124659) in space group R-3c."]}, "run_times": {"this_property": ["HSE06 single point (8 atoms, 16 k-points, spin-polarised): 9 s on 16 vCPUs (AMD EPYC).", "HSE06 DFPT permittivity and Born charges with their ground state (8 atoms, 16 k-points, 32-point k-mesh for the field's response in a reduced basis, 256-point k-mesh for the sum of the electric susceptibility, 2×2×2 k-mesh for the exact exchange in that response, spin-polarised): 5.8 min on 16 vCPUs (AMD EPYC).", "Together these used 96 vCPU-minutes."]}}